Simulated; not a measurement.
{"reaction": "[Pt(H₂O)₄]²⁺ + C₂H₈N₂ ⇌ [Pt(C₂H₈N₂)(H₂O)₂]²⁺ + 2 H₂O", "what": "Binding of C₂H₈N₂, to give Pt(II) with 1 × ethylenediamine, at a net charge of +2", "ligand": {"name": "ethylenediamine", "as_a_neutral_molecule": "C₂H₈N₂", "SMILES_without_its_movable_protons,_and_with_its_donors_numbered": "[NH2:1]CC[NH2:2]"}, "about": "An equilibrium in water at 25 °C and infinite dilution, of the sort that decides what wet etches, cleans and polishes dissolve and keep in solution. A complex here has one central atom, and is given in its lowest form found, with whatever number of bound waters that has. Ions and ligands are crossed to fill series, so many of these species would really precipitate, polymerise or react further, or form too slowly to be seen, and none of that is considered.", "series": ["Binding of C₂H₈N₂, to give M(II) with 1 × ethylenediamine, at a net charge of +2", "Binding of L, with a charge of 0, to give Pt(II) with 1 × L, at a net charge of +2", "Binding of C₂H₈N₂, to give Pt(II) with n × ethylenediamine, at a net charge of +2"], "method": {"solvent": "There are two models of the water, both inside a continuum. The fuller one gives each solute 12 explicit outer waters, beyond any that are bound to its centre. The other has no outer waters. The continuum has no hydrogen bonds, and hydrates small or highly charged ions too weakly, so without outer waters a reaction that neutralises charge is often too favourable by many powers of ten.", "structures": "The learned potential OrbMol-v2, with a cheap continuum and corrections from DFT, searched the number of bound waters, the donors, the protons' places, the shape and the conformation. The lowest forms were then relaxed in B3LYP-D4 by PySCF, in C-PCM water with SMD's radii, with def2-SVP on H to F, def2-TZVP on heavier atoms (less the main groups' f functions), and diffuse functions on N, chalcogens and halogens. They were ranked by their free energy in ωB97M-V, the main method, less 8 kJ/mol for each bound water, which is our estimate of its gain from outer waters. The lowest was given outer waters, as were any close second and any likely form with one or two more bound waters, which may last only among outer ones. The lowest of those was then taken, by that method and the potential's vibrations, or by DFT's own where those were in doubt. It's used in every method. The model with no outer waters uses the form from which that cluster was begun, which needn't be its own lowest. Except under its clusters, a species is described below as it is with no outer waters.", "outer_waters": "The learned potential searched about 250 arrangements of the outer waters on that form, and B3LYP-D4 relaxed the whole of the likeliest cluster in which the solute keeps its protons and ligands. Its vibrations are from one-sided differences of DFT's forces, less the potential's estimate of their anharmonic error. A solute X has the chemical potential of X(H₂O)₁₂, less that of (H₂O)₁₂ at a twelfth of the liquid's concentration. One minimum so stands for the liquid's many arrangements. Bound waters may come off as it relaxes, which leaves more than 12 outer ones, and those further ones are subtracted at water's own chemical potential. The solute's conformation isn't searched again among the waters, so it may keep an inner hydrogen bond that they would really open. A free ligand, or an ion with only water's ligands, usually has the mean of two or three independent searches. Any CCSD(T) value with outer waters is ωB97M-V's, plus what CCSD(T) changes in the reaction without them, in which each proton is for this counted as H₃O⁺ less H₂O. There is none if a species has another form among the waters.", "free_energies": "All methods share the terms for nuclear motion: a rigid rotor with B3LYP-D4's unscaled harmonic vibrations, from differences of its forces, with Grimme's free-rotor entropy for modes under about 100 cm⁻¹. Small imaginary wavenumbers, which waters' nearly free turns often give, count as real. The terms include the spin's multiplicity and the symmetry number, which for a complex and its clusters is that of its donors on the nearest ideal polyhedron, halved if it's chiral and its ligand isn't. A linear complex has the whole molecule's, if that is larger. Other forms, conformers and orbital degeneracy aren't counted. Solutes are at 1 mol/L, and water is the pure liquid.", "energies": "Final energies are single points by PySCF, in the def2-TZVPD basis with density fitting, in SMD's continuum of water at 25 °C, with SMD18's radii for Br and I and at least 2 Å for each metal. Elements past Kr have def2's scalar-relativistic core potentials, and there is no other relativity, no spin–orbit coupling and no counterpoise correction. The second continuum is C-PCM, with 1.2 times the van der Waals radii (1.32 Å for H, and at least 2.4 Å for metals) and no surface tensions. The values in a vacuum are on the same structures. There most ions with two or more negative charges don't bind their last electrons, which only the basis holds in. CCSD(T) is a composite estimate of its basis limit in a vacuum, with ωB97M-V's solvation energy added: Hartree–Fock in quadruple zeta, MP2's correlation extrapolated from triple and quadruple zeta (both by PySCF), and Psi4's DLPNO-CCSD(T) less its local MP2 in triple zeta, with its normal cut-offs, but for a tight one on pairs and looser ones on triples. The bases are jun-cc-pV(n+d)Z for H, B to F and Al to Cl, cc-pwCVnZ for the d block, and aug-cc-pwCVnZ less its highest diffuse shell for the heavier p block, with core potentials from Cu on. The d block's outer cores and the heavier p block's d shells are correlated, and other cores are frozen. On 14 small reactions of ours, the local approximation was 0.014 eV (0.6% of their mean size) from canonical CCSD(T) on average, and at most 0.04 eV (3%), and bound every complex a little too weakly.", "water": "With outer waters, a water molecule's chemical potential is the step from (H₂O)₁₂ to (H₂O)₁₃, by the means of about 16 searches of each. Without them, it's that of one molecule in the continuum, at 55.34 mol/L.", "properties": "Charges, spins and Wiberg's bond orders are of ωB97M-V's orbitals in SMD, in intrinsic atomic orbitals that are built on the free atoms' Hartree–Fock orbitals. The frontier levels are that calculation's too, where the lowest empty one is often a diffuse state, and the dipole is about the centre of mass.", "tests": "Of 464 species that were searched again with twice the starts, 13 came out over 14 kJ/mol lower with outer waters, which is 2.5 powers of ten in a constant, and 13 as much higher. The largest fall was 25 kJ/mol. Of 925 searches of outer waters on ions that had several, 1 ended over 25 kJ/mol above their middle one, or the lower of two. Such a stray is left out, but wouldn't be noticed in a complex with a ligand, which nearly always has only one. In 189 reactions with no outer waters, ωB97M-V/def2-QZVPPD was 2.9 kJ/mol from the main method on average (4.2% of their free energies' mean size). In 189 reactions with no outer waters, ωB97M-V by Psi4 was 0.9 kJ/mol from the main method on average (1.3% of their free energies' mean size).", "runs": "The runs below include those on rival forms, whose warnings needn't apply to the forms that are used."}, "doubts": ["Some of these results are doubtful; see the notes after them."], "results": [{"model": "with 12 outer waters", "equation": "[Pt(H₂O)₄]²⁺ + C₂H₈N₂ ⇌ [Pt(C₂H₈N₂)(H₂O)₂]²⁺ + 2 H₂O", "known_error": "Against 553 binding constants that were measured, or follow from measured constants, ωB97M-V's values with 12 outer waters were 2.5 powers of ten off on average (50% of their mean size), with a mean error of +1.8. The other methods' average misses were: PBE0-D3(BJ) 3.3, r²SCAN-D4 2.9, CCSD(T) 2.5 (on 131). Between like-charged cases that differ only in the ion or the ligand, the 2741 changes were off by 67% of their measured mean size, and 92% of the 1754 of a power of ten or more had the right sign. Within one oxidation state, the 2708 changes were off by 67% of their measured mean size, and 92% of the 1736 of a power of ten or more had the right sign. The check of ωB97M-V, whose marks were 2 powers of ten, 50% and 85%, was missed. For the 172 with a ligand that we class, like this one, as binding by two donors, the mean error was +2.3, with a standard deviation of 1.8. For the 78 with this case's charges, the mean error was +2.4, with a standard deviation of 1.8. For the 21 with this ligand, the mean error was +2.8, with a standard deviation of 1.6. Too few have this ion to give an error for those.", "scatter": "Independent searches of one solute's outer waters scatter by about 6 kJ/mol, which here is a standard deviation of about 1.3 in the value.", "log₁₀ K of binding": {"ωB97M-V": 27.8, "PBE0-D3(BJ)": 29.9, "r²SCAN-D4": 27.7, "CCSD(T)": 31.1}, "agreement": "The 4 methods agree in sign, and span 3.4, or 12% of ωB97M-V's value. They share the structures and the model of the water, whose errors aren't in that spread."}, {"model": "with no outer waters", "equation": "[Pt(H₂O)₄]²⁺ + C₂H₈N₂ ⇌ [Pt(C₂H₈N₂)(H₂O)₂]²⁺ + 2 H₂O", "known_error": "Against 553 binding constants that were measured, or follow from measured constants, ωB97M-V's values with no outer waters were 9.3 powers of ten off on average (185% of their mean size), with a mean error of +9.3. The other methods' average misses were: PBE0-D3(BJ) 10.0, r²SCAN-D4 10.1, LC-ωPBE-D3(BJ) 10.4, CCSD(T) 9.1 (on 188). Between like-charged cases that differ only in the ion or the ligand, the 2741 changes were off by 121% of their measured mean size, and 93% of the 1754 of a power of ten or more had the right sign. Within one oxidation state, the 2708 changes were off by 120% of their measured mean size, and 93% of the 1736 of a power of ten or more had the right sign. The check of ωB97M-V, whose marks were 2 powers of ten, 50% and 85%, was missed. For the 172 with a ligand that we class, like this one, as binding by two donors, the mean error was +9.8, with a standard deviation of 4.6. For the 78 with this case's charges, the mean error was +4.3, with a standard deviation of 3.5. For the 21 with this ligand, the mean error was +5.5, with a standard deviation of 1.2. Too few have this ion to give an error for those.", "log₁₀ K of binding": {"ωB97M-V": 35.6, "PBE0-D3(BJ)": 38.2, "r²SCAN-D4": 37.3, "LC-ωPBE-D3(BJ)": 38.0, "CCSD(T)": 38.9}, "agreement": "The 5 methods agree in sign, and span 3.3, or 9% of ωB97M-V's value. They share the structures and the model of the water, whose errors aren't in that spread.", "in_another_continuum": {"ωB97M-V in C-PCM": 41.2}}], "free_energy's_parts_kJ_per_mol": {"ωB97M-V energy in a vacuum": -295.1, "ωB97M-V SMD solvation": 99.5, "B3LYP-D4 nuclear motion, with spin and symmetry": -7.5, "total with no outer waters": -203.1, "ωB97M-V change to the model with outer waters": 44.3, "total with 12 outer waters": -158.8}, "species": [{"species": "[Pt(H₂O)₄]²⁺", "spin": "singlet", "spins_tried": ["singlet"], "coordination_number": 4, "shape": "square planar", "bonds_to_the_centre": [{"donor": "H₂O", "B3LYP-D4_lengths_Å": [2.039, 2.04, 2.04, 2.041], "ωB97M-V_bond_orders": [0.38, 0.38, 0.38, 0.38]}], "ωB97M-V_charges_e": {"Pt": 0.98, "H₂O, on average": 0.25}, "most_positive_proton": {"on": "O", "ωB97M-V_charge_e": 0.46, "B3LYP-D4_bond_length_Å": 0.976}, "ωB97M-V_levels_eV": {"highest filled": -10.311, "lowest empty": 0.051}, "ωB97M-V_dipole_D": 0.65, "ωB97M-V_SMD_solvation_energy_kJ_per_mol": -997.2, "CCSD_T1_diagnostic": 0.0139, "B3LYP-D4_zero_point_energy_kJ_per_mol": 272.6, "B3LYP-D4_symmetric_stretch_of_the_bonds_to_the_centre_cm⁻¹": 499, "symmetry_number": 8, "searched": {"relaxations by the learned potential": 264, "constitutions ranked by DFT": 3, "forms that DFT began to relax": 5}, "its_clusters_with_outer_waters": [{"hydrogen_bonds_given_to_the_outer_waters": 8, "hydrogen_bonds_taken_from_them": 1, "ωB97M-V_charge_on_them_e": 0.76, "B3LYP-D4_bonds_to_the_centre_Å": {"H₂O": [2.037, 2.038, 2.044, 2.045]}, "ωB97M-V_chemical_potential_less_that_with_no_outer_waters_kJ_per_mol": -75.3}, {"hydrogen_bonds_given_to_the_outer_waters": 8, "hydrogen_bonds_taken_from_them": 2, "ωB97M-V_charge_on_them_e": 0.74, "B3LYP-D4_bonds_to_the_centre_Å": {"H₂O": [2.038, 2.041, 2.043, 2.046]}, "ωB97M-V_chemical_potential_less_that_with_no_outer_waters_kJ_per_mol": -69.6}, {"hydrogen_bonds_given_to_the_outer_waters": 8, "hydrogen_bonds_taken_from_them": 2, "ωB97M-V_charge_on_them_e": 0.74, "B3LYP-D4_bonds_to_the_centre_Å": {"H₂O": [2.037, 2.042, 2.043, 2.05]}, "ωB97M-V_chemical_potential_less_that_with_no_outer_waters_kJ_per_mol": -62.2}]}, {"species": "C₂H₈N₂", "spin": "singlet", "most_positive_proton": {"on": "N", "ωB97M-V_charge_e": 0.289, "B3LYP-D4_bond_length_Å": 1.022}, "ωB97M-V_most_negative_donor's_charge_e": -0.72, "ωB97M-V_levels_eV": {"highest filled": -8.885, "lowest empty": 1.43}, "ωB97M-V_dipole_D": 0.48, "ωB97M-V_SMD_solvation_energy_kJ_per_mol": -39.3, "CCSD_T1_diagnostic": 0.0093, "B3LYP-D4_zero_point_energy_kJ_per_mol": 288.7, "symmetry_number": 2, "searched": {"relaxations by the learned potential": 132, "constitutions ranked by DFT": 1, "forms that DFT began to relax": 5}, "its_clusters_with_outer_waters": [{"hydrogen_bonds_given_to_the_outer_waters": 0, "hydrogen_bonds_taken_from_them": 2, "ωB97M-V_charge_on_them_e": -0.24, "ωB97M-V_chemical_potential_less_that_with_no_outer_waters_kJ_per_mol": 13.5}, {"hydrogen_bonds_given_to_the_outer_waters": 1, "hydrogen_bonds_taken_from_them": 2, "ωB97M-V_charge_on_them_e": -0.2, "ωB97M-V_chemical_potential_less_that_with_no_outer_waters_kJ_per_mol": 15.6}, {"hydrogen_bonds_given_to_the_outer_waters": 1, "hydrogen_bonds_taken_from_them": 2, "ωB97M-V_charge_on_them_e": -0.24, "ωB97M-V_chemical_potential_less_that_with_no_outer_waters_kJ_per_mol": 13.2}]}, {"species": "[Pt(C₂H₈N₂)(H₂O)₂]²⁺", "spin": "singlet", "spins_tried": ["singlet"], "coordination_number": 4, "shape": "square planar", "opposite_each_other": ["H₂O and amine N of C₂H₈N₂", "H₂O and amine N of C₂H₈N₂"], "bonds_to_the_centre": [{"donor": "amine N of C₂H₈N₂", "B3LYP-D4_lengths_Å": [2.028, 2.029], "ωB97M-V_bond_orders": [0.52, 0.52]}, {"donor": "H₂O", "B3LYP-D4_lengths_Å": [2.094, 2.096], "ωB97M-V_bond_orders": [0.29, 0.29]}], "ωB97M-V_charges_e": {"Pt": 0.83, "C₂H₈N₂": 0.76, "H₂O, on average": 0.21}, "most_positive_proton": {"on": "O", "ωB97M-V_charge_e": 0.452, "B3LYP-D4_bond_length_Å": 0.975}, "ωB97M-V_levels_eV": {"highest filled": -9.912, "lowest empty": 0.468}, "ωB97M-V_dipole_D": 1.89, "ωB97M-V_SMD_solvation_energy_kJ_per_mol": -875.4, "CCSD_T1_diagnostic": 0.0136, "B3LYP-D4_zero_point_energy_kJ_per_mol": 443.0, "symmetry_number": 2, "searched": {"relaxations by the learned potential": 352, "constitutions ranked by DFT": 11, "forms that DFT began to relax": 7}, "B3LYP-D4_harmonic_wavenumbers_cm⁻¹": "40 100 146 150 164 171 211 293 328 429 434 482 571 576 610 627 728 766 787 804 893 895 1001 1018 1065 1115 1158 1212 1274 1318 1326 1379 1427 1453 1458 1572 1575 1582 1592 3090 3090 3150 3160 3439 3440 3504 3504 3704 3707 3772 3774", "B3LYP-D4_atoms_Å": "Pt 0.000 0.000 0.000; N 1.217 0.107 -1.620; C 1.004 1.407 -2.329; C 0.809 2.475 -1.273; N -0.244 1.986 -0.329; H 1.066 -0.681 -2.261; H 2.191 0.036 -1.300; H 1.862 1.627 -2.978; H 0.103 1.301 -2.949; H 0.504 3.433 -1.715; H 1.730 2.624 -0.693; H -0.222 2.523 0.545; H -1.177 2.134 -0.735; O 0.297 -2.063 0.220; O -1.269 0.023 1.666; H -0.380 -2.490 0.777; H -2.061 -0.532 1.543; H 1.153 -2.274 0.635; H -0.837 -0.306 2.475", "its_clusters_with_outer_waters": [{"hydrogen_bonds_given_to_the_outer_waters": 7, "hydrogen_bonds_taken_from_them": 2, "ωB97M-V_charge_on_them_e": 0.42, "B3LYP-D4_bonds_to_the_centre_Å": {"amine N of C₂H₈N₂": [2.034, 2.034], "H₂O": [2.084, 2.09]}, "ωB97M-V_chemical_potential_less_that_with_no_outer_waters_kJ_per_mol": -28.6}], "the_first_cluster's_B3LYP-D4_atoms_Å": "Pt 0.000 0.000 0.000; N 1.213 0.070 -1.632; C 0.888 1.264 -2.465; C 0.497 2.397 -1.536; N -0.540 1.865 -0.606; H 1.124 -0.784 -2.210; H 2.197 0.123 -1.314; H 1.749 1.534 -3.092; H 0.046 1.000 -3.121; H 0.106 3.262 -2.090; H 1.354 2.719 -0.929; H -0.684 2.487 0.204; H -1.445 1.808 -1.089; O 0.623 -1.910 0.553; O -1.272 0.052 1.658; H -0.189 -2.470 0.781; H -2.127 -0.397 1.424; H 1.209 -1.846 1.365; H -0.901 -0.437 2.471; O -1.526 -3.341 0.919; H -2.277 -2.715 0.820; H -1.497 -3.893 0.099; O 3.987 0.181 -0.694; H 4.263 -0.772 -0.753; H 4.665 0.689 -1.163; O 4.557 -2.458 -0.894; H 4.949 -2.832 -0.090; H 3.677 -2.897 -0.980; O 2.888 0.965 1.675; H 3.348 0.727 0.832; H 1.984 1.186 1.386; O 2.189 -1.459 2.634; H 2.563 -0.579 2.353; H 2.939 -2.025 2.868; O -1.338 2.848 2.102; H -1.374 1.869 2.134; H -0.630 3.089 2.718; O -0.322 -1.148 3.757; H -0.690 -2.065 3.780; H 0.624 -1.271 3.519; O -1.241 -3.743 3.616; H -2.098 -3.935 4.025; H -1.409 -3.743 2.645; O 2.026 -3.526 -1.178; H 1.516 -2.996 -0.520; H 1.972 -4.446 -0.879; O -3.456 -1.332 0.900; H -4.198 -1.425 1.519; H -3.853 -1.044 0.063; O 0.910 -2.304 -3.384; H 1.277 -2.888 -2.683; H -0.025 -2.552 -3.450; O -1.172 -4.673 -1.444; H -0.264 -4.425 -1.683; H -1.164 -5.643 -1.426"}], "notes_on_the_results": {"doubts": ["C₂H₈N₂: In a cluster with outer waters: It has an imaginary wavenumber of 102i cm⁻¹, which was counted as real, so it may not be a minimum."]}, "run_times": ["a search by a learned potential (OrbMol-v2, with a cheap continuum), with single points by B3LYP-D4 in C-PCM water in PySCF, 3 runs (3 to 13 atoms): 18 to 68 s each on 8 vCPUs (AMD EPYC, Intel Xeon).", "relaxation of the likeliest forms by B3LYP-D4 in C-PCM water, in PySCF, 3 runs (3 to 13 atoms): 17 to 214 s each on 4 vCPUs (AMD EPYC).", "a search by a learned potential (OrbMol-v2, with a cheap continuum), with single points and forces by B3LYP-D4 in C-PCM water in PySCF, 3 runs (13 to 22 atoms): 95 to 282 s each on 8 vCPUs (AMD EPYC).", "vibrations by B3LYP-D4 in C-PCM water, in PySCF, 4 runs (3 to 13 atoms): 5 to 333 s each on 4 vCPUs (AMD EPYC, Intel Xeon).", "def2-TZVPD single points in PySCF, in four functionals in SMD water, and in ωB97M-V also in C-PCM and a vacuum, 11 runs (3 to 19 atoms): 11 to 420 s each on 4 vCPUs (AMD EPYC, Intel Xeon).", "relaxation of the likeliest forms by B3LYP-D4 in C-PCM water, in PySCF, 3 runs (13 to 22 atoms): 69 to 200 s each on 8 vCPUs (AMD EPYC).", "a search of outer waters by a learned potential (OrbMol-v2, with a cheap continuum), 7 runs (48 to 55 atoms): 425 to 990 s each on 32 vCPUs (AMD EPYC, Intel Xeon).", "relaxation with outer waters by B3LYP-D4 in C-PCM water, in PySCF, 7 runs (48 to 55 atoms): 501 to 1,220 s each on 16 vCPUs (AMD EPYC, Intel Xeon).", "vibrations with outer waters by B3LYP-D4 in C-PCM water, in PySCF, 11 runs (48 to 55 atoms): 1,120 to 1,642 s each on 32 vCPUs (AMD EPYC, Intel Xeon).", "def2-TZVPD single points in PySCF, in three functionals in SMD water, 7 runs (48 to 55 atoms): 549 to 1,282 s each on 16 vCPUs (AMD EPYC, Intel Xeon).", "vibrations by B3LYP-D4 in C-PCM water, in PySCF (19 atoms): 171 s on 16 vCPUs (AMD EPYC)."]}